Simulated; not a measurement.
{"formula": "Mg2MoB6", "space_group": "P6/mmm", "property": "magnetic ground state among collinear orders", "method": {"name": "r²SCAN", "program": "dft", "known_error": "On metals with no moment on V to Ni or in an f shell in our tests, it told rightly whether a magnet has a net moment or is an antiferromagnet in 4 of 7, gave moments to 7 of 18 that have no magnetic order, and made weak magnets' moments several times too large. Its competing phases and elements may have used one too. Put on one zero, their energies agreed within 0.13 meV per atom in nine of ten, but about one magnetic run in fifty ended in another state."}, "notes": ["The moments are spins alone, and a site's is that within a sphere whose radius is about 0.4 of its atom's shortest bond."], "caution": "Some of these results are doubtful; see the notes after them.", "structure": {"cell": {"a": 5.295, "c": 3.342}, "sites": [["Mg", "2c", "1/3", "2/3", 0], ["Mo", "1a", 0, 0, 0], ["B", "6k", 0.3295, 0, 0.5]], "relaxed_in": "r²SCAN", "starting_structure": "a calculated one from the Alexandria database"}, "values": {"magnetic_order": "antiferromagnetic", "kind_of_order_is_decided_in_this_method": true, "net_moment_μB_per_formula_unit": 0.0, "site_moments_μB": {"Mo": [0.47, -0.47]}, "list_of_orders": [{"order": "spins opposed in all of the Mo–Mo pairs at 3.32 Å and none at 5.30 Å", "energy_meV_per_magnetic_atom": -31}, {"order": "the ground state's order (spins opposed in all of the Mo–Mo pairs at 3.32 Å and 1/3 at 5.30 Å)", "energy_meV_per_magnetic_atom": -28}, {"order": "spins opposed in all of the Mo–Mo pairs at 3.32 Å and 2/3 at 5.30 Å", "energy_meV_per_magnetic_atom": -27}, {"order": "no moments", "energy_meV_per_magnetic_atom": 0}]}, "ground_state": {"method": "r²SCAN", "program": "dft", "energy_above_hull_meV_per_atom": 0}, "notes_on_the_results": {"notes": ["By their coarse meshes of k-points, the list's energies can be several meV off.", "Spins are opposed in all of the Mo–Mo pairs at 3.34 Å. The spins form (102) layers 1.6 Å apart, two up and two down. Only some starts reach its moments, and DFT often gives such a metal moments that the real one lacks, so this one's may not be real.", "This is the lowest state found from seven collinear starts. The list's distances and energies, per Mo, are from rougher runs with fewer k-points, on the structure relaxed from parallel spins. With the two compared states relaxed and with the full k-points, this state lies 31 meV per Mo below the state without moments. The order that is lowest in the list ends 1.8 meV per Mo above this one."]}}